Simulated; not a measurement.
{"formula": "RbMnCl3", "space_group": "P6_3/mmc", "property": "magnetic ordering temperature, exchange couplings and magnons", "method": {"name": "r²SCAN+U+rVV10 (U = 1.7 eV on Mn) fit to collinear orders' energies, with a classical Monte Carlo", "program": "The DFT code and UppASD 6.0.2", "known_error": "On oxides and fluorides with a U it was mostly too low, and came within a quarter of the measured ordering temperature for 7 of 9 in our first test but only 1 of 11 in a second, where it gave 0.1 to 2 times the measured one, and it was far too high for a ferromagnetic iodide."}, "notes": ["The couplings are from the energies of collinear orders, with the relaxed crystal held. 11 runs were made, in cells of up to 60 atoms. The k-meshes have 8 to 32 points.", "The magnons are from linear spin-wave theory without anisotropy.", "The Curie–Weiss temperature is much rougher than an ordering temperature, and can have the wrong sign where couplings compete.", "A coupling's neighbours are the number of such pairs that an atom of its first site has, on average.", "With the same couplings, quantum spins S would have mean-field and Curie–Weiss temperatures (S + 1)/S times as large as these classical ones.", "With a U the couplings and magnons may still be too strong. Classical spins order too low, which can hide that in the temperature.", "An element's sites are numbered as they come in the structure.", "The remaining notes are on the crystal's structure and ground state.", "In our tests on five chlorides and bromides, the gap in r²SCAN with a U was up to 1.5 eV too narrow.", "r²SCAN+U+rVV10 can choose the wrong magnetic order, or give one to a crystal that really has none."], "structure": {"cell": {"a": 7.115, "c": 17.742}, "sites": [["Rb", "2b", 0, 0, 0.25], ["Rb", "4f", "1/3", "2/3", 0.086], ["Mn", "2a", 0, 0, 0], ["Mn", "4f", "1/3", "2/3", 0.6614], ["Cl", "6h", 0.5042, 0.0084, 0.25], ["Cl", "12k", 0.1659, 0.3318, 0.5821]], "relaxed_in": "r²SCAN+U+rVV10 (U = 1.7 eV on Mn)", "starting_structure": "a calculated one from the Materials Project"}, "values": {"neel_temperature_K": 86, "mean_field_temperature_K": 138, "curie_weiss_temperature_K": -159, "model_keeps_the_order": true, "magnon_bandwidth_meV": 17, "fastest_magnon_speed_km_per_s": 5.7, "mean_spins_with_what_they_induce_μB": {"Mn1": 5.0, "Mn2": 5.0}, "chief_couplings": [{"pair": "Mn2–Mn2", "distance_Å": 3.15, "neighbours": 1, "spins": "opposed", "J_meV": -10.8}, {"pair": "Mn2–Mn2", "distance_Å": 7.05, "neighbours": 3, "spins": "parallel", "J_meV": -0.48}, {"pair": "Mn2–Mn2", "distance_Å": 7.11, "neighbours": 6, "spins": "parallel", "J_meV": -0.24}, {"pair": "Mn1–Mn2", "distance_Å": 5.01, "neighbours": 6, "spins": "opposed", "J_meV": -7.7}, {"pair": "Mn1–Mn2", "distance_Å": 7.28, "neighbours": 6, "spins": "parallel", "J_meV": -0.08}, {"pair": "Mn1–Mn1", "distance_Å": 7.11, "neighbours": 6, "spins": "parallel", "J_meV": -0.38}]}, "measured": ["Measured: Curie-Weiss temperature -204 K (hexagonal, hexagonal BaTiO3 type, Curie-Weiss fit above 140 K, magnetic susceptibility).", "Measured: Curie-Weiss temperature -210 K.", "Measured: Néel temperature 91 K.", "Measured: Néel temperature 94 K (approximate)."], "ground_state": {"method": "r²SCAN+U+rVV10", "program": "dft", "energy_above_hull_meV_per_atom": 0, "magnetic_order": "antiferromagnetic"}, "notes_on_the_results": {"notes": ["They are fitted to E = −Σ J e·e over pairs of unit vectors, so a positive J favours parallel spins. There are 6 couplings, out to 7.3 Å, which take in those of longer bonds. The fit misses the energies by 0.07 meV per spin, where those energies span 38 meV per spin.", "All of one atom's couplings add up to: Mn1 +43.6, Mn2 +30.9 meV. In such a sum each counts as positive where it favours this order. In the model, parallel spins lie 38 meV per spin above this order, with the structure held.", "In the model this order is stable against every small turn, so no spiral, canting or other order lies lower."]}, "run_times": {"this_property": ["r²SCAN+U+rVV10 single point, 11 runs (spin-polarised): from 14 s (30 atoms, 32 k-points) to 34 s (60 atoms, 8 k-points) on 16 vCPUs (AMD EPYC), summing to 3.8 min.", "UppASD, classical Heisenberg Monte Carlo temperature scan with the model's ground state and spin waves (6 spins and 50 couplings per cell, supercells of some thousands of spins): 20 s on 16 vCPUs (AMD EPYC).", "Together these used 66 vCPU-minutes."]}}